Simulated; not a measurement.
{"formula": "Y2ZnSe4", "space_group": "Fd-3m", "property": "point defect", "of": {"defect": "Zn on Se's site"}, "method": {"name": "DD-RSH-CAM supercell at one k-point, with the atoms held where r²SCAN+rVV10 left them after a search in PBEsol, and corrected for its size", "program": "VASP 6.6.1, with our DFT code for the band gap and the permittivities, and pydefect 0.10.1 for the correction"}, "notes": ["Charges from +2 to −4 were calculated, in a supercell of 56 atoms whose images lie 11.4 Å apart. There, at one mean-value k-point, away from Γ, VASP relaxed 14 defect structures with PBEsol, and then, with r²SCAN+rVV10, the best at each charge that the defect held. A relaxation stops, often at its first step in the second functional, once it is predicted to gain under 4 meV more in the first or 8 meV in the second, and that gain is counted. One that runs out of steps may have up to 50 meV left. The size correction (after Kumagai and Oba) uses a static permittivity of 14.6.", "Only the nearest neighbours are listed, so longer bonds may be left out.", "A shallow level's depth isn't the hybrid's own, since the model takes its mass and permittivity from the study in r²SCAN.", "The remaining notes are on the crystal's structure and ground state.", "A real form can lie above another if it is made at high pressure or temperature. DFT can also misrank two forms, as r²SCAN puts rutile above anatase, and hcp Co above bcc."], "caution": "Some of these results are doubtful; see the notes after them.", "structure": {"origin_choice": 2, "cell": {"a": 11.412}, "sites": [["Y", "16c", 0, 0, 0], ["Zn", "8b", 0.375, 0.375, 0.375], ["Se", "32e", 0.2492, 0.2492, 0.2492]], "relaxed_in": "r²SCAN+rVV10", "starting_structure": "a calculated one from the Materials Project"}, "values": {"host_band_gap_eV": 1.43, "stable_charges": null, "transition_levels": [{"charges": "+2/+1", "above_valence_band_eV": 1.37, "below_conduction_band_eV": 0.06, "kind": "shallow donor"}, {"charges": "+1/0", "above_valence_band_eV": 1.42, "below_conduction_band_eV": 0.01, "kind": "shallow donor"}]}, "ground_state": {"method": "r²SCAN+rVV10", "program": "our DFT code", "energy_above_hull_meV_per_atom": 47, "magnetic_order": "none"}, "notes_on_the_results": {"notes": ["VASP then ran DD-RSH-CAM on two of the defect's structures and on the perfect cell, with the atoms held. Those are the states that were stable in r²SCAN or might become so, and the hybrid hasn't tested any other charge. The valence-band top is the perfect cell's highest level, moved by r²SCAN's step from its k-point to the true top, and the gap of 1.4 eV is DD-RSH-CAM's by our DFT code. DD-RSH-CAM's share of exact exchange falls from 100% at short range to 15% at long range, which is the inverse of the crystal's electronic permittivity, and is half way between at 0.4 Å.", "The study in r²SCAN has these doubts. A separate search, for the crystal's doping limits, found this defect lower, with a formation energy at the valence-band top of −0.77 eV at a charge of +4. So which charges are stable isn't settled, nor is any level or energy that this undercuts. The hybrid ran only on its structures, so a level beside a charge of +4 isn't settled here either.", "As the Fermi level rises through the gap, the defect's charge seems to go from +2 to +1, then 0. (+2/+1) is shallow: no deeper state of its electron was found, and a hydrogen-like model with a calculated band mass of 0.22 free-electron masses binds it by roughly 0.055 eV. (+1/0) is shallow: no deeper state of its electron was found, and a hydrogen-like model with a calculated band mass of 0.22 free-electron masses binds it by roughly 0.014 eV. No negative state was found to be stable in the gap.", "Counting from the valence-band top, the study from r²SCAN+rVV10's energies, in HSE06's gap of 1.1 eV, has (+2/+1) shallow, about 0.055 eV from the conduction-band bottom by a hydrogen-like model; (+1/0) shallow, about 0.014 eV from the conduction-band bottom by a hydrogen-like model.", "At a charge of +2, it has 1 Zn at 2.77 Å, 2 Se at 3.03 to 3.07 Å and 2 Y at 3.20 Å, where Se had 1 Zn at 2.49 Å and 3 Y at 2.84 Å (of which 1 Y is now 4.17 Å away), and lies 1.2 Å off the site.", "In DD-RSH-CAM some of the charge is in a band at a charge of +1, so that state is left out.", "These further numbers aren't settled. A state at a charge of +1 isn't counted, since some of the charge is in a band. If it is counted, then by DD-RSH-CAM's own states, at +2 and +1, (+2/+1) lies 0.19 eV inside the conduction band. The energy of so spread an electron depends on the cell. At its one k-point, the perfect crystal's lowest empty level lies 0.75 eV above the conduction-band bottom, and the electron gains up to 0.23 eV by exchange with itself.", "The remaining notes are on the crystal's structure and ground state.", "Another structure of this formula, one built by analogy with a form of Y₂ZnS₄, in space group Pnma, lies 24 meV per atom below the crystal.", "At its size, the gap in r²SCAN+rVV10 is typically 20 to 40% too narrow, by our tests, and can be under half the real one."], "on_the_method": {"known_error": "This sort of defect wasn't checked systematically, but donors' levels deeper than 0.1 eV were 0.4 eV from measured ones on average, and anion vacancies' 0.2 eV."}}, "run_times": {"this_property": ["Our DFT code, r²SCAN DFPT permittivity and Born charges with their ground state (14 atoms, 5×5×5 k-mesh, 7×7×7 k-mesh for the density and further k-points of its own for the field's response): 88 s on 16 vCPUs (AMD EPYC).", "Our DFT code, RPA@r²SCAN dielectric matrix at one q-point with its ground state (14 atoms, 1 k-point, 1,550 empty bands, 150 eV screening cutoff): 30 s on 16 vCPUs (Intel Xeon).", "Our DFT code, DD-RSH-CAM single point (14 atoms, 4×4×4 k-mesh): 82 s on 16 vCPUs (Intel Xeon).", "Our DFT code, r²SCAN single point, 2 runs (14 atoms): 7 s (3×3×3 k-mesh) and 12 s (5×5×5 k-mesh) on 4 vCPUs (AMD EPYC).", "Our DFT code, r²SCAN single point with band energies, 2 runs (14 atoms, 4×4×4 k-mesh): 11 s (bands at 2 k-points) and 21 s (bands at 32 k-points) on 4 vCPUs (AMD EPYC).", "Our DFT code, HSE06 single point (14 atoms, 4×4×4 k-mesh): 40 s on 16 vCPUs (Intel Xeon).", "Our DFT code, r²SCAN single point with band energies (14 atoms, 4×4×4 k-mesh, bands at 4 k-points): 13 s on 4 vCPUs (Intel Xeon).", "Our DFT code, r²SCAN DFPT Γ-point phonons, permittivity and Born charges with their ground state (14 atoms, 5×5×5 k-mesh, 7×7×7 k-mesh for the density and further k-points of its own for the field's response): 74 s on 16 vCPUs (AMD EPYC).", "pydefect, finite-size charge corrections, 14 runs: 2 s each on 4 vCPUs, summing to 28 s.", "Its runs, timed or not, include those on the perfect crystal, and the semilocal search for the defect's structures."]}}